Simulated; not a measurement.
{"formula": "BaAg2O4", "space_group": "I4_1/a", "property": "band gap", "method": {"name": "HSE06, without phonons or spin–orbit coupling, but for the values that name the coupling", "program": "dft", "known_error": "In our one test on a compound with trivalent Cu, Ag or Au, the mixed-valent AgO, HSE06's gap was a few tenths of an eV narrower than the measured one, though it often overstates other metals' gaps between d levels."}, "notes": ["HSE06's band edges were sought on its k-mesh, at points where the ground state's bands lie at or near their edges, and where its own levels pointed to a narrower gap. So a place that symmetry doesn't fix is usually taken from those bands, and is only rough.", "Coordinates of k are in the reciprocal axes of the conventional cell."], "values": {"band_gap_eV": 2.47, "gap_type": "indirect", "valence_top_at": "near k = (0.42, 0.34, 0)", "conduction_bottom_at": "near k = (0, 0, 0.53)", "least_direct_gap_eV": 2.51, "least_direct_gap_at": "Γ", "band_gap_with_spin_orbit_eV": 2.46}, "structure": {"origin_choice": 2, "cell": {"a": 6.41, "c": 10.29}, "sites": [["Ag", "8c", 0, 0, 0], ["Ba", "4b", 0, 0.25, 0.625], ["O", "16f", 0.1413, 0.0159, 0.8267]], "relaxed_in": "r²SCAN", "starting_structure": "a calculated one from the Open Quantum Materials Database"}, "ground_state": {"method": "r²SCAN", "program": "dft", "energy_above_hull_meV_per_atom": 0, "band_gap_eV": 1.31, "magnetic_order": "none"}, "notes_on_the_results": {"notes": ["The gap with spin–orbit coupling is HSE06's, less the 0.01 eV that the coupling takes from the gap in r²SCAN on this structure.", "In hindsight, the test on AgO probably shows no error of HSE06's."]}, "run_times": {"this_property": ["HSE06 single point with band energies (14 atoms, 75 k-points, bands at 8 k-points): 32 s on 16 vCPUs (AMD EPYC).", "r²SCAN+SOC single point with band energies (14 atoms, 4×4×4 k-mesh, with a search for the band edges over many further k-points): 16 s on 16 vCPUs (Intel Xeon).", "Together these used 13 vCPU-minutes.", "Of these, the runs added for a study of the band edges with spin–orbit coupling (methods run: r²SCAN+SOC) used 4.3 vCPU-minutes.", "A calculation may also rest on runs that weren't added for it."]}}